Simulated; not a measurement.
{"material": "PdTe on InGaAs₂(001)", "family": "metallic compounds on III–V and II–VI semiconductors", "design": {"semiconductor": "InGaAs2", "face": "(001)", "contact": "PdTe"}, "name": "PdTe on InGaAs₂(001)", "semiconductor": "InGaAs2", "semiconductor_face": "(001)", "contact": "PdTe", "contact_structure": "relaxed from COD 1538227", "contact_space_group": "P6_3/mmc", "spin": "none, so any magnetic order is left out", "terminating_element": null, "segregated_element": null, "method": "Periodic cells of alternating semiconductor and contact, each with two interfaces and its own orientation of the contact, which takes the strain. The learned potential PET-MAD chose each cell's endings and arrangement. Our DFT code then relaxed all but the semiconductor's middle in r²SCAN (PAW, 480 eV). That build's own runs of the bulk crystals set its energies and levels against tables of the crystals' lattices, energies of formation and HSE06 band edges. Those tables and the comparison with measurements were made beforehand, with older builds of our DFT code. The potential searched cell 1 twice, on slabs with 6 and with 12 Å of the contact, and the first structure was kept unless the second was over 0.02 J/m² lower by that potential. A barrier joins r²SCAN's Fermi level to the bulk's HSE06 band edges through the electrostatic potential in that middle, with spin–orbit coupling in the valence edge. It and the interface energy are means of the cell's two interfaces. The interface energy is against the bulk semiconductor and the strained contact, whose strain energy is the learned potential's, at the chemical potentials given, which are in the middle of any range that is left free, and against the pure element for any added atoms. That with no reservoir has each cell at the potentials that favour it least, of those that the two crystals allow with the difference between the two mixed elements held as given. A relaxation has settled once its forces are under 0.12 eV/Å and the next step promises under 0.03 eV, or once they are under 0.35 eV/Å and two steps have gained under 0.03 eV.", "check_against_measurements": {"summary": "This method failed its comparison with measurements on such contacts. Against 47 published barriers of cleanly laid contacts on III–V crystals, nearly all pure metals and two on an antimony-covered face, it was 0.30 eV off (root mean square), and 0.19 eV too low on average. The difference between two contacts on one crystal was 0.22 eV off, which is worse than the 0.17 eV of predicting none, though the difference between two semiconductors under one metal did beat that. These compounds, the ordered alloys and interface energies are unchecked. So these values are this method's, and aren't known to be a real contact's.", "properties": {}}, "notes": ["arsenic's chemical potential is against its layers as r²SCAN relaxed them, which lie much further apart than in grey arsenic", "every interface is clean and at 0 K; the search lets the outer 3 to 4 Å of each crystal mix, which for a reactive metal can take up most or all of the contact, as that may be only 11 Å thick", "the search is short and can miss the lowest arrangement, and the barriers have no image lowering or band bending", "the k-mesh is shifted to leave out the zone's centre, so states at a band's very edge aren't sampled; a negative barrier means that the Fermi level lies in the band, and its size is rough", "VASP supplied the band edges' small steps from the k-mesh to the true extrema, and the spin–orbit shift", "the two mixed elements' chemical potentials differ as the energies of formation of InAs and GaAs do, or as nearly as the contact allows", "InGaAs₂ is an ordered crystal, which stands for the alloy with equal parts"], "caution": "Some of these results are doubtful; see the notes after them.", "electron_barrier_eV": 0.04, "hole_barrier_eV": 0.48, "hse06_band_gap_eV": 0.52, "interface_energy_J_per_m2": 0.54, "interface_energy_with_no_reservoir_J_per_m2": 0.83, "values_are": "means over the cells", "cells_without_a_result": 0, "barrier_standard_error_eV": 0.1, "barrier_standard_error_is": "from the difference between a cell's two interfaces", "chemical_potentials_against_the_elements_eV": {"In": -0.36, "Ga": -0.49, "As": -0.36, "Pd": -0.36, "Te": -0.36}, "cells": [{"contact_face": "(10-11)", "contact_strains_percent": [4.7, -3.2], "area_angstrom2": 86.3, "formula": "As40Ga21In26Pd25Te27", "electron_barrier_eV": 0.14, "hole_barrier_eV": 0.38, "interface_energy_J_per_m2": 0.37, "k_mesh": [4, 4, 1], "largest_force_eV_per_angstrom": 0.087, "relaxation_settled": true, "thickest_mixed_layer_angstrom": 1.0, "contact_atoms": 52, "contact_atoms_over_3.6_angstrom_from_the_semiconductors": 31, "structure_from_the_learned_potential": {"lattice_angstrom": [[4.154, 8.308, 0.0], [-8.308, 4.154, 0.0], [2.647, -3.878, 39.908]], "species": ["Pd", "Pd", "Pd", "Te", "Te", "Te", "Pd", "Pd", "Pd", "Te", "Te", "Te", "Pd", "In", "Pd", "Te", "Pd", "Te", "In", "In", "In", "In", "In", "As", "As", "As", "As", "As", "Ga", "Ga", "Ga", "Ga", "Ga", "As", "As", "As", "As", "As", "In", "In", "In", "In", "In", "As", "As", "As", "As", "As", "Ga", "Ga", "Ga", "Ga", "Ga", "As", "As", "As", "As", "As", "In", "In", "In", "In", "In", "As", "As", "As", "As", "As", "Ga", "Ga", "Ga", "Ga", "Ga", "As", "As", "As", "As", "As", "In", "In", "In", "In", "In", "As", "As", "As", "As", "As", "Ga", "Ga", "Ga", "Ga", "Ga", "As", "As", "As", "As", "As", "In", "In", "In", "In", "In", "Te", "Te", "Te", "Te", "Ga", "Pd", "Pd", "Pd", "Pd", "Te", "Te", "Te", "Pd", "Pd", "Pd", "Te", "Te", "Te", "Pd", "Pd", "Pd", "Te", "Te", "Te", "Pd", "Pd", "Pd", "Te", "Te", "Te", "Pd", "Pd", "Pd", "Te", "Te", "Te"], "cartesian_positions_angstrom": [[0.062, 7.703, -15.703], [-4.084, 6.277, -15.708], [0.12, 0.71, -15.632], [-2.544, 1.803, -15.609], [-6.724, 7.286, -15.481], [-2.575, 8.7, -15.516], [-3.276, 4.022, -14.132], [0.854, 5.42, -14.135], [-3.228, 10.817, -14.004], [-4.128, 6.254, -12.983], [0.088, 7.828, -12.946], [0.192, 0.689, -12.851], [-2.416, 1.681, -12.799], [-0.884, 10.972, -12.58], [-6.705, 7.184, -12.674], [-5.223, 9.491, -12.388], [-2.546, 8.44, -12.288], [-1.139, 4.028, -12.263], [-2.041, 6.47, -10.475], [2.146, 6.932, -10.164], [-2.123, 10.048, -10.167], [-2.11, 1.489, -10.164], [-6.317, 6.466, -10.204], [-0.01, 6.254, -8.758], [-4.124, 6.234, -8.766], [-0.013, 10.355, -8.631], [-4.152, 10.417, -8.586], [-0.056, 2.065, -8.62], [-4.147, 4.165, -7.328], [-4.169, 8.288, -7.293], [0.064, 0.01, -7.216], [-0.026, 4.195, -7.329], [-0.017, 8.278, -7.276], [-6.176, 4.164, -5.902], [2.052, 4.152, -5.945], [2.084, 8.3, -5.921], [-2.083, 4.166, -5.943], [-2.092, 8.294, -5.92], [-2.077, 10.385, -4.323], [-6.231, 6.231, -4.323], [2.077, 6.231, -4.323], [-2.077, 2.077, -4.323], [-2.077, 6.231, -4.323], [-4.154, 2.077, -2.726], [-4.154, 6.231, -2.726], [-4.154, 10.385, -2.726], [-0.0, 2.077, -2.726], [-0.0, 6.231, -2.726], [-4.154, 4.154, -1.363], [-4.154, 8.308, -1.363], [0.0, 0.0, -1.363], [-0.0, 4.154, -1.363], [-0.0, 8.308, -1.363], [-6.231, 4.154, 0.0], [2.077, 4.154, 0.0], [2.077, 8.308, 0.0], [-2.077, 4.154, 0.0], [-2.077, 8.308, 0.0], [-2.077, 10.385, 1.597], [-6.231, 6.231, 1.597], [2.077, 6.231, 1.597], [-2.077, 2.077, 1.597], [-2.077, 6.231, 1.597], [-4.154, 2.077, 3.195], [-4.154, 6.231, 3.195], [-4.154, 10.385, 3.195], [-0.0, 2.077, 3.195], [-0.0, 6.231, 3.195], [-4.154, 4.154, 4.557], [-4.154, 8.308, 4.557], [0.0, 0.0, 4.557], [-0.0, 4.154, 4.557], [-0.0, 8.308, 4.557], [-6.226, 4.162, 5.922], [2.072, 4.142, 5.927], [2.078, 8.305, 5.92], [-2.073, 4.153, 5.939], [-2.081, 8.293, 5.926], [-2.088, 10.385, 7.498], [2.022, 6.226, 7.507], [-2.049, 2.066, 7.526], [-6.201, 6.226, 7.535], [-2.083, 6.228, 7.544], [-4.193, 10.395, 9.072], [-0.004, 10.36, 9.081], [0.034, 2.046, 9.141], [-0.015, 6.251, 9.168], [-4.142, 6.248, 9.175], [-4.168, 4.105, 10.453], [-4.123, 8.384, 10.488], [0.028, 4.137, 10.476], [4.117, 8.261, 10.496], [-0.025, 8.349, 10.534], [-6.246, 3.847, 11.812], [-2.068, 3.987, 11.799], [-6.181, 8.338, 11.872], [2.04, 8.406, 11.921], [-2.093, 8.459, 11.95], [-6.3, 6.034, 13.105], [-2.113, 6.171, 13.151], [2.008, 6.301, 13.46], [-2.213, 2.102, 13.722], [-1.533, 10.353, 13.887], [-4.203, 5.4, 14.93], [0.371, 2.839, 15.116], [-0.234, 6.382, 15.225], [-4.256, 11.257, 15.261], [-3.435, 8.563, 15.803], [-3.842, 2.878, 15.665], [-0.987, 8.745, 16.185], [-1.384, 1.238, 16.29], [-5.239, 7.116, 16.651], [-2.05, 3.503, 17.774], [-1.737, 10.579, 17.947], [2.253, 4.979, 18.106], [-0.374, 5.986, 18.026], [-4.53, 11.539, 18.023], [-4.542, 4.637, 18.141], [1.087, 8.442, 18.056], [-7.116, 5.546, 18.408], [-2.98, 6.852, 18.471], [0.379, 3.675, 19.664], [-3.734, 9.222, 19.678], [-3.681, 2.263, 19.646], [-4.523, 11.561, 20.803], [-4.432, 4.49, 21.032], [-0.333, 5.999, 20.841], [-7.071, 5.534, 21.152], [-2.976, 6.943, 21.215], [1.212, 8.307, 21.115], [-1.457, 2.37, 21.418], [-5.596, 7.92, 21.445], [-1.388, 9.296, 21.46], [1.908, 6.074, 22.647], [-6.297, 3.296, 22.713], [-2.183, 4.698, 22.74], [-7.066, 5.591, 23.96], [-2.995, 7.005, 23.956], [1.233, 8.2, 24.174]]}, "structure_relaxed_in_r2scan": {"lattice_angstrom": [[4.154, 8.308, 0.0], [-8.308, 4.154, 0.0], [2.681, -3.881, 39.938]], "species": ["Pd", "Pd", "Pd", "Te", "Te", "Te", "Pd", "Pd", "Pd", "Te", "Te", "Te", "Pd", "In", "Pd", "Te", "Pd", "Te", "In", "In", "In", "In", "In", "As", "As", "As", "As", "As", "Ga", "Ga", "Ga", "Ga", "Ga", "As", "As", "As", "As", "As", "In", "In", "In", "In", "In", "As", "As", "As", "As", "As", "Ga", "Ga", "Ga", "Ga", "Ga", "As", "As", "As", "As", "As", "In", "In", "In", "In", "In", "As", "As", "As", "As", "As", "Ga", "Ga", "Ga", "Ga", "Ga", "As", "As", "As", "As", "As", "In", "In", "In", "In", "In", "As", "As", "As", "As", "As", "Ga", "Ga", "Ga", "Ga", "Ga", "As", "As", "As", "As", "As", "In", "In", "In", "In", "In", "Te", "Te", "Te", "Te", "Ga", "Pd", "Pd", "Pd", "Pd", "Te", "Te", "Te", "Pd", "Pd", "Pd", "Te", "Te", "Te", "Pd", "Pd", "Pd", "Te", "Te", "Te", "Pd", "Pd", "Pd", "Te", "Te", "Te", "Pd", "Pd", "Pd", "Te", "Te", "Te"], "cartesian_positions_angstrom": [[0.059, 7.696, -15.705], [-4.09, 6.249, -15.724], [0.09, 0.698, -15.662], [-2.553, 1.784, -15.614], [-6.755, 7.299, -15.477], [-2.603, 8.706, -15.499], [-3.236, 4.03, -14.158], [0.798, 5.42, -14.123], [-3.201, 10.85, -14.016], [-4.124, 6.221, -12.983], [0.061, 7.835, -12.934], [0.168, 0.716, -12.926], [-2.42, 1.7, -12.815], [-0.85, 10.965, -12.593], [-6.706, 7.161, -12.674], [-5.219, 9.427, -12.32], [-2.548, 8.452, -12.303], [-1.127, 4.056, -12.276], [-2.044, 6.448, -10.501], [2.143, 6.925, -10.131], [-2.123, 9.981, -10.156], [-2.092, 1.462, -10.189], [-6.294, 6.563, -10.175], [-0.022, 6.244, -8.742], [-4.101, 6.243, -8.752], [-0.001, 10.361, -8.636], [-4.143, 10.408, -8.56], [-0.051, 2.073, -8.611], [-4.151, 4.163, -7.336], [-4.166, 8.289, -7.278], [0.078, 0.011, -7.217], [-0.036, 4.194, -7.322], [-0.015, 8.277, -7.282], [-6.17, 4.167, -5.897], [2.049, 4.154, -5.937], [2.09, 8.304, -5.923], [-2.093, 4.162, -5.937], [-2.086, 8.297, -5.912], [-2.077, 10.385, -4.323], [-6.231, 6.231, -4.323], [2.077, 6.231, -4.323], [-2.077, 2.077, -4.323], [-2.077, 6.231, -4.323], [-4.154, 2.077, -2.726], [-4.154, 6.231, -2.726], [-4.154, 10.385, -2.726], [0.0, 2.077, -2.726], [0.0, 6.231, -2.726], [-4.154, 4.154, -1.363], [-4.154, 8.308, -1.363], [0.0, 0.0, -1.363], [0.0, 4.154, -1.363], [0.0, 8.308, -1.363], [-6.231, 4.154, 0.0], [2.077, 4.154, 0.0], [2.077, 8.308, 0.0], [-2.077, 4.154, 0.0], [-2.077, 8.308, 0.0], [-2.077, 10.385, 1.597], [-6.231, 6.231, 1.597], [2.077, 6.231, 1.597], [-2.077, 2.077, 1.597], [-2.077, 6.231, 1.597], [-4.154, 2.077, 3.195], [-4.154, 6.231, 3.195], [-4.154, 10.385, 3.195], [0.0, 2.077, 3.195], [0.0, 6.231, 3.195], [-4.154, 4.154, 4.557], [-4.154, 8.308, 4.557], [0.0, 0.0, 4.557], [0.0, 4.154, 4.557], [0.0, 8.308, 4.557], [-6.227, 4.159, 5.914], [2.069, 4.146, 5.918], [2.077, 8.307, 5.914], [-2.074, 4.156, 5.93], [-2.082, 8.296, 5.92], [-2.092, 10.385, 7.498], [2.027, 6.227, 7.503], [-2.05, 2.068, 7.522], [-6.209, 6.228, 7.524], [-2.084, 6.231, 7.541], [-4.196, 10.4, 9.069], [-0.004, 10.367, 9.065], [0.034, 2.047, 9.13], [-0.013, 6.245, 9.154], [-4.153, 6.266, 9.152], [-4.185, 4.128, 10.426], [-4.132, 8.388, 10.485], [0.03, 4.135, 10.472], [4.118, 8.266, 10.498], [-0.034, 8.346, 10.513], [-6.246, 3.853, 11.789], [-2.086, 4.0, 11.747], [-6.185, 8.344, 11.869], [2.026, 8.401, 11.902], [-2.095, 8.48, 11.922], [-6.29, 6.037, 13.118], [-2.083, 6.181, 13.11], [2.011, 6.306, 13.474], [-2.262, 2.127, 13.668], [-1.511, 10.37, 13.865], [-4.168, 5.471, 14.899], [0.212, 2.772, 15.018], [-0.241, 6.422, 15.21], [-4.217, 11.245, 15.249], [-3.383, 8.591, 15.883], [-3.853, 2.932, 15.651], [-0.924, 8.787, 16.182], [-1.471, 1.18, 16.328], [-5.148, 7.105, 16.702], [-2.078, 3.467, 17.785], [-1.698, 10.574, 17.964], [2.25, 4.97, 18.075], [-0.354, 6.019, 18.054], [-4.449, 11.495, 18.035], [-4.528, 4.634, 18.204], [1.147, 8.385, 18.189], [-7.116, 5.559, 18.369], [-2.954, 6.824, 18.559], [0.356, 3.668, 19.627], [-3.79, 9.176, 19.716], [-3.667, 2.259, 19.709], [-4.47, 11.523, 20.844], [-4.446, 4.518, 21.016], [-0.339, 5.969, 20.859], [-7.065, 5.531, 21.111], [-2.944, 6.932, 21.281], [1.24, 8.284, 21.121], [-1.425, 2.359, 21.436], [-5.581, 7.91, 21.474], [-1.388, 9.281, 21.488], [1.892, 6.045, 22.682], [-6.278, 3.319, 22.74], [-2.19, 4.681, 22.799], [-7.053, 5.636, 23.936], [-2.982, 6.974, 24.026], [1.243, 8.249, 24.098]]}}, {"contact_face": "(10-10)", "contact_strains_percent": [2.4, -6.3], "area_angstrom2": 69.0, "formula": "As32Ga16In20Pd19Te23", "electron_barrier_eV": -0.11, "hole_barrier_eV": 0.63, "interface_energy_J_per_m2": 0.6, "rough_electron_barriers_at_the_semiconductors_upper_and_lower_faces_from_the_field_in_its_middle_eV": [0.17, -0.39], "k_mesh": [4, 2, 1], "largest_force_eV_per_angstrom": 0.057, "relaxation_settled": true, "thickest_mixed_layer_angstrom": 1.3, "contact_atoms": 42, "contact_atoms_over_3.6_angstrom_from_the_semiconductors": 30, "structure_from_the_learned_potential": {"lattice_angstrom": [[4.154, 4.154, 0.0], [-8.308, 8.308, 0.0], [-3.008, -0.324, 39.76]], "species": ["Pd", "Pd", "Pd", "Pd", "Pd", "Pd", "Te", "Te", "Te", "Te", "Te", "In", "Te", "In", "In", "As", "As", "As", "As", "Ga", "Ga", "Ga", "Ga", "As", "As", "As", "As", "In", "In", "In", "In", "As", "As", "As", "As", "Ga", "Ga", "Ga", "Ga", "As", "As", "As", "As", "In", "In", "In", "In", "As", "As", "As", "As", "Ga", "Ga", "Ga", "Ga", "As", "As", "As", "As", "In", "In", "In", "In", "As", "As", "As", "As", "Ga", "Ga", "Ga", "Ga", "As", "As", "As", "As", "In", "In", "In", "In", "Pd", "Te", "Te", "In", "Te", "Te", "Te", "Pd", "Pd", "Pd", "Pd", "Pd", "Pd", "Te", "Te", "Te", "Te", "Te", "Te", "Pd", "Pd", "Pd", "Pd", "Pd", "Pd", "Te", "Te", "Te", "Te", "Te", "Te"], "cartesian_positions_angstrom": [[-2.949, 9.489, -14.447], [-4.985, 7.258, -14.452], [2.497, 3.789, -14.423], [-0.152, 6.602, -14.38], [-2.241, 4.587, -14.335], [0.422, 1.772, -14.276], [-5.371, 9.583, -13.208], [-2.553, 7.191, -13.165], [0.153, 4.227, -13.096], [3.617, 4.486, -12.02], [-3.268, 3.898, -11.919], [-2.129, 6.097, -10.452], [-6.219, 6.608, -10.172], [-6.248, 9.708, -10.411], [2.143, 6.143, -10.305], [-0.038, 6.148, -8.772], [0.081, 2.123, -8.699], [-4.202, 10.411, -8.664], [-4.12, 6.287, -8.615], [-0.006, 8.239, -7.35], [-4.11, 8.352, -7.221], [-0.032, 0.083, -7.292], [0.003, 4.162, -7.28], [-2.033, 8.304, -5.934], [-6.239, 8.316, -5.954], [2.073, 4.161, -5.929], [-2.094, 4.143, -5.964], [-2.077, 6.231, -4.323], [-6.231, 6.231, -4.323], [2.077, 2.077, -4.323], [2.077, 6.231, -4.323], [0.0, 6.231, -2.726], [-4.154, 6.231, -2.726], [-4.154, 10.385, -2.726], [0.0, 2.077, -2.726], [0.0, 8.308, -1.363], [-4.154, 8.308, -1.363], [0.0, 0.0, -1.363], [0.0, 4.154, -1.363], [-2.077, 8.308, 0.0], [-6.231, 8.308, 0.0], [2.077, 4.154, 0.0], [-2.077, 4.154, 0.0], [-2.077, 6.231, 1.597], [-6.231, 6.231, 1.597], [2.077, 2.077, 1.597], [2.077, 6.231, 1.597], [0.0, 6.231, 3.195], [-4.154, 6.231, 3.195], [-4.154, 10.385, 3.195], [0.0, 2.077, 3.195], [0.0, 8.308, 4.557], [-4.154, 8.308, 4.557], [0.0, 0.0, 4.557], [0.0, 4.154, 4.557], [-2.078, 8.3, 5.927], [-6.228, 8.322, 5.914], [2.075, 4.147, 5.928], [-2.076, 4.139, 5.928], [-2.106, 10.4, 7.496], [-2.048, 6.215, 7.524], [-6.196, 10.384, 7.536], [2.039, 6.216, 7.535], [-4.171, 6.242, 9.058], [0.004, 2.021, 9.093], [-4.131, 10.411, 9.165], [-0.01, 6.196, 9.179], [-4.15, 8.273, 10.447], [-4.184, 4.214, 10.453], [-0.024, 4.028, 10.489], [-0.03, 0.035, 10.564], [-2.123, 4.127, 11.798], [-2.106, 8.27, 11.852], [-6.142, 8.466, 11.885], [2.028, 4.176, 11.939], [-2.577, 10.385, 13.29], [1.207, 6.299, 13.313], [-1.691, 6.15, 13.424], [-5.54, 10.627, 13.62], [-5.078, 8.096, 14.32], [-4.064, 5.656, 15.071], [-1.116, 2.206, 15.496], [-7.444, 8.256, 15.588], [2.043, 3.076, 16.593], [-3.623, 8.756, 16.566], [-0.763, 6.01, 16.628], [-3.273, 6.245, 17.693], [1.678, 5.578, 17.759], [-6.018, 9.001, 17.846], [-3.952, 11.138, 17.889], [-0.443, 3.606, 17.865], [-1.18, 8.292, 17.917], [-0.071, 1.138, 19.168], [-2.89, 3.868, 19.07], [-5.69, 6.567, 19.097], [0.619, 4.608, 20.28], [-2.272, 7.225, 20.299], [-4.937, 10.089, 20.399], [-1.849, 4.864, 21.593], [-4.642, 7.624, 21.606], [0.947, 2.176, 21.628], [0.184, 6.979, 21.575], [-2.549, 9.699, 21.63], [3.052, 4.214, 21.61], [-1.481, 2.511, 22.902], [-4.312, 5.168, 22.9], [-7.005, 8.036, 22.866], [-0.8, 5.936, 24.125], [-3.546, 8.694, 24.094], [2.009, 3.218, 24.09]]}, "structure_relaxed_in_r2scan": {"lattice_angstrom": [[4.154, 4.154, 0.0], [-8.308, 8.308, 0.0], [-3.019, -0.31, 39.714]], "species": ["Pd", "Pd", "Pd", "Pd", "Pd", "Pd", "Te", "Te", "Te", "Te", "Te", "In", "Te", "In", "In", "As", "As", "As", "As", "Ga", "Ga", "Ga", "Ga", "As", "As", "As", "As", "In", "In", "In", "In", "As", "As", "As", "As", "Ga", "Ga", "Ga", "Ga", "As", "As", "As", "As", "In", "In", "In", "In", "As", "As", "As", "As", "Ga", "Ga", "Ga", "Ga", "As", "As", "As", "As", "In", "In", "In", "In", "As", "As", "As", "As", "Ga", "Ga", "Ga", "Ga", "As", "As", "As", "As", "In", "In", "In", "In", "Pd", "Te", "Te", "In", "Te", "Te", "Te", "Pd", "Pd", "Pd", "Pd", "Pd", "Pd", "Te", "Te", "Te", "Te", "Te", "Te", "Pd", "Pd", "Pd", "Pd", "Pd", "Pd", "Te", "Te", "Te", "Te", "Te", "Te"], "cartesian_positions_angstrom": [[-2.949, 9.486, -14.472], [-5.024, 7.228, -14.434], [2.518, 3.807, -14.378], [-0.136, 6.62, -14.368], [-2.241, 4.559, -14.299], [0.404, 1.76, -14.265], [-5.375, 9.569, -13.243], [-2.569, 7.174, -13.19], [0.165, 4.236, -13.093], [3.644, 4.499, -11.968], [-3.316, 3.876, -11.906], [-2.093, 6.1, -10.492], [-6.216, 6.564, -10.135], [-6.285, 9.779, -10.449], [2.137, 6.147, -10.291], [-0.034, 6.135, -8.731], [0.072, 2.139, -8.659], [-4.222, 10.408, -8.658], [-4.096, 6.273, -8.621], [-0.004, 8.233, -7.354], [-4.112, 8.345, -7.239], [-0.032, 0.078, -7.295], [-0.003, 4.157, -7.25], [-2.034, 8.304, -5.923], [-6.238, 8.315, -5.943], [2.074, 4.162, -5.91], [-2.104, 4.148, -5.942], [-2.077, 6.231, -4.323], [-6.231, 6.231, -4.323], [2.077, 2.077, -4.323], [2.077, 6.231, -4.323], [0.0, 6.231, -2.726], [-4.154, 6.231, -2.726], [-4.154, 10.385, -2.726], [0.0, 2.077, -2.726], [0.0, 8.308, -1.363], [-4.154, 8.308, -1.363], [0.0, 0.0, -1.363], [0.0, 4.154, -1.363], [-2.077, 8.308, 0.0], [-6.231, 8.308, 0.0], [2.077, 4.154, 0.0], [-2.077, 4.154, 0.0], [-2.077, 6.231, 1.597], [-6.231, 6.231, 1.597], [2.077, 2.077, 1.597], [2.077, 6.231, 1.597], [0.0, 6.231, 3.195], [-4.154, 6.231, 3.195], [-4.154, 10.385, 3.195], [0.0, 2.077, 3.195], [0.0, 8.308, 4.557], [-4.154, 8.308, 4.557], [0.0, 0.0, 4.557], [0.0, 4.154, 4.557], [-2.077, 8.303, 5.919], [-6.228, 8.325, 5.906], [2.074, 4.152, 5.917], [-2.077, 4.144, 5.916], [-2.102, 10.404, 7.5], [-2.052, 6.216, 7.526], [-6.194, 10.389, 7.535], [2.039, 6.223, 7.534], [-4.168, 6.25, 9.056], [0.002, 2.031, 9.077], [-4.131, 10.423, 9.155], [-0.01, 6.209, 9.17], [-4.148, 8.291, 10.453], [-4.182, 4.226, 10.463], [-0.025, 4.04, 10.478], [-0.008, 0.052, 10.56], [-2.117, 4.142, 11.788], [-2.105, 8.281, 11.848], [-6.145, 8.429, 11.87], [2.034, 4.182, 11.89], [-2.573, 10.389, 13.344], [1.206, 6.29, 13.297], [-1.67, 6.163, 13.446], [-5.608, 10.615, 13.612], [-5.041, 8.124, 14.389], [-4.058, 5.628, 15.081], [-1.102, 2.195, 15.456], [-7.439, 8.266, 15.64], [2.025, 3.106, 16.577], [-3.611, 8.752, 16.617], [-0.771, 5.988, 16.666], [-3.298, 6.208, 17.692], [1.692, 5.586, 17.761], [-6.018, 9.028, 17.877], [-3.974, 11.129, 17.904], [-0.464, 3.584, 17.864], [-1.186, 8.294, 17.922], [-0.08, 1.122, 19.158], [-2.911, 3.842, 19.082], [-5.698, 6.577, 19.072], [0.609, 4.583, 20.286], [-2.281, 7.222, 20.291], [-4.936, 10.098, 20.418], [-1.841, 4.842, 21.541], [-4.656, 7.634, 21.584], [0.938, 2.158, 21.656], [0.17, 6.997, 21.557], [-2.522, 9.689, 21.627], [3.044, 4.211, 21.626], [-1.492, 2.508, 22.894], [-4.288, 5.186, 22.876], [-7.011, 8.022, 22.844], [-0.798, 5.952, 24.077], [-3.545, 8.703, 24.062], [1.99, 3.225, 24.062]]}}, {"contact_face": "(10-10)", "contact_strains_percent": [5.3, 2.4], "area_angstrom2": 103.5, "formula": "As48Ga24In31Pd30Te28", "electron_barrier_eV": 0.09, "hole_barrier_eV": 0.43, "interface_energy_J_per_m2": 0.65, "rough_electron_barriers_at_the_semiconductors_upper_and_lower_faces_from_the_field_in_its_middle_eV": [0.21, -0.03], "depth_of_the_deepest_atom_whose_bonding_differs_from_the_bulks_angstrom": 5.8, "k_mesh": [4, 2, 1], "largest_force_eV_per_angstrom": 0.078, "relaxation_settled": true, "thickest_mixed_layer_angstrom": 3.3, "contact_atoms": 58, "contact_atoms_over_3.6_angstrom_from_the_semiconductors": 36, "structure_from_the_learned_potential": {"lattice_angstrom": [[4.154, 4.154, 0.0], [-12.462, 12.462, 0.0], [-3.702, 6.94, 38.404]], "species": ["Te", "Te", "Te", "Te", "Te", "Te", "Te", "Te", "Pd", "Pd", "Pd", "Pd", "Pd", "In", "In", "In", "In", "In", "In", "Pd", "In", "As", "As", "As", "As", "As", "As", "Pd", "Ga", "Ga", "Ga", "Ga", "Ga", "Ga", "As", "As", "As", "As", "As", "As", "In", "In", "In", "In", "In", "In", "As", "As", "As", "As", "As", "As", "Ga", "Ga", "Ga", "Ga", "Ga", "Ga", "As", "As", "As", "As", "As", "As", "In", "In", "In", "In", "In", "In", "As", "As", "As", "As", "As", "As", "Ga", "Ga", "Ga", "Ga", "Ga", "Ga", "As", "As", "As", "As", "As", "As", "In", "In", "In", "In", "In", "In", "As", "As", "As", "As", "As", "As", "Ga", "Ga", "Ga", "Ga", "Ga", "Ga", "As", "As", "As", "As", "As", "As", "In", "In", "In", "In", "In", "In", "Te", "Te", "Te", "Pd", "Te", "Pd", "Pd", "Pd", "Pd", "Pd", "Pd", "Te", "Te", "Te", "Te", "Te", "Te", "Te", "Te", "Pd", "Pd", "Pd", "Pd", "Pd", "Pd", "Pd", "Pd", "Te", "Te", "Te", "Te", "Te", "Te", "Te", "Te", "Pd", "Pd", "Pd", "Pd", "Pd", "Pd", "Pd", "Pd"], "cartesian_positions_angstrom": [[-3.862, 7.496, -14.278], [-0.688, 4.536, -14.309], [-10.058, 13.891, -14.328], [-7.237, 10.509, -13.995], [-3.379, 10.955, -12.847], [-6.692, 14.318, -13.085], [-0.235, 8.012, -12.88], [3.119, 5.086, -12.877], [-2.845, 8.368, -11.983], [-1.742, 3.672, -12.0], [0.583, 5.487, -12.031], [-9.19, 14.625, -11.912], [-7.503, 10.384, -11.285], [-5.445, 8.601, -11.272], [0.87, 2.956, -11.142], [-5.347, 12.498, -11.147], [-2.142, 6.045, -10.711], [-9.87, 12.119, -11.038], [-2.263, 9.702, -9.864], [-7.669, 12.788, -9.702], [-2.211, 2.37, -9.785], [-8.045, 15.185, -9.775], [-7.333, 10.292, -8.842], [-4.133, 6.202, -8.709], [-0.314, 6.249, -8.59], [-4.648, 10.352, -8.642], [0.198, 2.159, -8.616], [-9.454, 14.315, -7.967], [-8.231, 8.264, -7.362], [-8.093, 12.336, -7.302], [-4.216, 4.18, -7.248], [-4.216, 8.273, -7.274], [-0.009, -0.056, -7.45], [-0.05, 4.2, -7.23], [-6.111, 12.502, -5.913], [-10.341, 12.451, -6.071], [-2.14, 8.32, -5.915], [-6.246, 8.279, -5.902], [2.093, 4.153, -5.962], [-2.128, 4.144, -5.9], [-6.231, 10.385, -4.323], [-10.385, 10.385, -4.323], [-2.077, 6.231, -4.323], [-6.231, 6.231, -4.323], [2.077, 2.077, -4.323], [-2.077, 2.077, -4.323], [-4.154, 10.385, -2.726], [-8.308, 10.385, -2.726], [0.0, 6.231, -2.726], [-4.154, 6.231, -2.726], [-8.308, 14.54, -2.726], [0.0, 2.077, -2.726], [-8.308, 8.308, -1.363], [-8.308, 12.462, -1.363], [-4.154, 4.154, -1.363], [-4.154, 8.308, -1.363], [0.0, 0.0, -1.363], [0.0, 4.154, -1.363], [-6.231, 12.462, 0.0], [-10.385, 12.462, 0.0], [-2.077, 8.308, 0.0], [-6.231, 8.308, 0.0], [2.077, 4.154, 0.0], [-2.077, 4.154, 0.0], [-6.231, 10.385, 1.597], [-10.385, 10.385, 1.597], [-2.077, 6.231, 1.597], [-6.231, 6.231, 1.597], [2.077, 2.077, 1.597], [-2.077, 2.077, 1.597], [-4.154, 10.385, 3.195], [-8.308, 10.385, 3.195], [0.0, 6.231, 3.195], [-4.154, 6.231, 3.195], [-8.308, 14.54, 3.195], [0.0, 2.077, 3.195], [-8.308, 8.308, 4.557], [-8.308, 12.462, 4.557], [-4.154, 4.154, 4.557], [-4.154, 8.308, 4.557], [0.0, 0.0, 4.557], [0.0, 4.154, 4.557], [-6.233, 12.469, 5.937], [-10.39, 12.439, 5.935], [-2.075, 8.312, 5.908], [-6.239, 8.332, 5.926], [2.082, 4.137, 5.932], [-2.069, 4.121, 5.911], [-2.033, 6.214, 7.468], [-10.378, 14.515, 7.525], [-2.113, 10.396, 7.5], [-2.082, 2.058, 7.535], [-6.223, 10.403, 7.549], [-6.27, 14.53, 7.568], [-4.13, 6.218, 9.002], [0.013, 2.045, 9.125], [-0.007, 6.222, 9.123], [-8.324, 10.431, 9.144], [-4.146, 10.367, 9.151], [-8.349, 14.502, 9.207], [-4.162, 4.215, 10.412], [-4.087, 8.198, 10.448], [-8.25, 8.35, 10.459], [4.111, 4.15, 10.519], [-0.019, 4.121, 10.474], [-8.377, 12.433, 10.626], [-2.124, 4.153, 11.782], [-6.161, 8.17, 11.789], [-2.016, 8.327, 11.841], [-6.164, 12.425, 11.869], [2.036, 4.289, 11.901], [-10.536, 12.368, 12.03], [-5.417, 10.252, 13.16], [1.738, 2.193, 13.395], [-1.587, 6.21, 13.323], [1.551, 6.387, 13.536], [-2.52, 10.338, 13.533], [-6.265, 14.301, 13.7], [-8.786, 12.892, 14.997], [-4.001, 6.351, 14.938], [-0.33, 2.878, 15.272], [-0.111, 5.568, 15.454], [-6.785, 9.613, 15.512], [-9.348, 10.432, 16.095], [-6.272, 6.881, 16.272], [-3.979, 8.847, 16.18], [2.389, 2.414, 16.195], [-3.256, 3.911, 15.937], [-6.765, 12.186, 16.555], [-7.58, 14.648, 17.393], [-1.476, 8.237, 17.183], [1.667, 4.807, 17.339], [-4.473, 11.255, 17.508], [1.241, 1.468, 18.607], [-2.139, 4.389, 18.385], [-4.894, 7.762, 18.596], [-8.383, 10.827, 18.67], [-1.484, 1.878, 19.558], [-4.558, 5.023, 19.572], [-7.639, 8.376, 19.77], [-10.84, 11.415, 19.845], [0.546, 3.907, 19.634], [-2.361, 6.978, 19.417], [-5.358, 10.196, 19.769], [-8.68, 13.454, 19.723], [3.226, 3.557, 20.859], [0.06, 6.462, 20.67], [-2.741, 10.016, 20.819], [-6.114, 12.892, 20.819], [-0.5, 2.906, 21.966], [-3.358, 6.164, 21.859], [-6.454, 9.375, 22.069], [-9.726, 12.472, 22.094], [-3.04, 3.558, 22.914], [-5.844, 6.837, 23.151], [-9.149, 9.863, 23.088], [0.112, 0.396, 23.158], [-0.895, 5.611, 23.134], [-3.834, 8.905, 23.104], [-7.078, 11.882, 23.196], [2.164, 2.514, 23.3]]}, "structure_relaxed_in_r2scan": {"lattice_angstrom": [[4.154, 4.154, 0.0], [-12.462, 12.462, 0.0], [-3.706, 6.945, 38.414]], "species": ["Te", "Te", "Te", "Te", "Te", "Te", "Te", "Te", "Pd", "Pd", "Pd", "Pd", "Pd", "In", "In", "In", "In", "In", "In", "Pd", "In", "As", "As", "As", "As", "As", "As", "Pd", "Ga", "Ga", "Ga", "Ga", "Ga", "Ga", "As", "As", "As", "As", "As", "As", "In", "In", "In", "In", "In", "In", "As", "As", "As", "As", "As", "As", "Ga", "Ga", "Ga", "Ga", "Ga", "Ga", "As", "As", "As", "As", "As", "As", "In", "In", "In", "In", "In", "In", "As", "As", "As", "As", "As", "As", "Ga", "Ga", "Ga", "Ga", "Ga", "Ga", "As", "As", "As", "As", "As", "As", "In", "In", "In", "In", "In", "In", "As", "As", "As", "As", "As", "As", "Ga", "Ga", "Ga", "Ga", "Ga", "Ga", "As", "As", "As", "As", "As", "As", "In", "In", "In", "In", "In", "In", "Te", "Te", "Te", "Pd", "Te", "Pd", "Pd", "Pd", "Pd", "Pd", "Pd", "Te", "Te", "Te", "Te", "Te", "Te", "Te", "Te", "Pd", "Pd", "Pd", "Pd", "Pd", "Pd", "Pd", "Pd", "Te", "Te", "Te", "Te", "Te", "Te", "Te", "Te", "Pd", "Pd", "Pd", "Pd", "Pd", "Pd", "Pd", "Pd"], "cartesian_positions_angstrom": [[-3.819, 7.517, -14.338], [-0.696, 4.517, -14.335], [-10.033, 13.895, -14.354], [-7.192, 10.477, -14.018], [-3.363, 10.922, -12.881], [-6.683, 14.314, -13.14], [-0.218, 7.976, -12.919], [3.176, 5.051, -12.884], [-2.818, 8.324, -12.032], [-1.733, 3.707, -12.013], [0.66, 5.446, -12.083], [-9.162, 14.536, -11.919], [-7.483, 10.371, -11.289], [-5.412, 8.599, -11.311], [0.89, 2.918, -11.161], [-5.331, 12.467, -11.231], [-2.155, 6.02, -10.683], [-9.866, 12.065, -11.048], [-2.22, 9.558, -9.868], [-7.634, 12.783, -9.763], [-2.213, 2.38, -9.823], [-8.03, 15.213, -9.771], [-7.317, 10.311, -8.806], [-4.163, 6.206, -8.691], [-0.31, 6.265, -8.584], [-4.712, 10.355, -8.652], [0.174, 2.146, -8.603], [-9.457, 14.299, -8.015], [-8.248, 8.265, -7.34], [-8.1, 12.365, -7.338], [-4.222, 4.186, -7.237], [-4.235, 8.294, -7.273], [-0.007, -0.083, -7.434], [-0.049, 4.196, -7.236], [-6.131, 12.507, -5.906], [-10.35, 12.464, -6.053], [-2.151, 8.321, -5.908], [-6.258, 8.276, -5.89], [2.081, 4.162, -5.945], [-2.132, 4.155, -5.893], [-6.231, 10.385, -4.323], [-10.385, 10.385, -4.323], [-2.077, 6.231, -4.323], [-6.231, 6.231, -4.323], [2.077, 2.077, -4.323], [-2.077, 2.077, -4.323], [-4.154, 10.385, -2.726], [-8.308, 10.385, -2.726], [0.0, 6.231, -2.726], [-4.154, 6.231, -2.726], [-8.308, 14.54, -2.726], [0.0, 2.077, -2.726], [-8.308, 8.308, -1.363], [-8.308, 12.462, -1.363], [-4.154, 4.154, -1.363], [-4.154, 8.308, -1.363], [0.0, 0.0, -1.363], [0.0, 4.154, -1.363], [-6.231, 12.462, 0.0], [-10.385, 12.462, 0.0], [-2.077, 8.308, 0.0], [-6.231, 8.308, 0.0], [2.077, 4.154, 0.0], [-2.077, 4.154, 0.0], [-6.231, 10.385, 1.597], [-10.385, 10.385, 1.597], [-2.077, 6.231, 1.597], [-6.231, 6.231, 1.597], [2.077, 2.077, 1.597], [-2.077, 2.077, 1.597], [-4.154, 10.385, 3.195], [-8.308, 10.385, 3.195], [0.0, 6.231, 3.195], [-4.154, 6.231, 3.195], [-8.308, 14.54, 3.195], [0.0, 2.077, 3.195], [-8.308, 8.308, 4.557], [-8.308, 12.462, 4.557], [-4.154, 4.154, 4.557], [-4.154, 8.308, 4.557], [0.0, 0.0, 4.557], [0.0, 4.154, 4.557], [-6.233, 12.472, 5.932], [-10.391, 12.436, 5.929], [-2.074, 8.315, 5.903], [-6.24, 8.332, 5.919], [2.08, 4.139, 5.927], [-2.07, 4.119, 5.903], [-2.031, 6.211, 7.46], [-10.383, 14.512, 7.523], [-2.108, 10.399, 7.498], [-2.08, 2.059, 7.538], [-6.227, 10.403, 7.546], [-6.268, 14.529, 7.572], [-4.126, 6.222, 8.991], [0.01, 2.037, 9.124], [-0.01, 6.22, 9.117], [-8.32, 10.427, 9.144], [-4.149, 10.366, 9.139], [-8.354, 14.497, 9.2], [-4.161, 4.217, 10.403], [-4.086, 8.201, 10.441], [-8.248, 8.343, 10.456], [4.096, 4.136, 10.523], [-0.024, 4.114, 10.475], [-8.388, 12.434, 10.625], [-2.131, 4.129, 11.766], [-6.155, 8.162, 11.774], [-2.021, 8.354, 11.82], [-6.17, 12.428, 11.859], [2.027, 4.28, 11.905], [-10.545, 12.363, 12.02], [-5.434, 10.258, 13.166], [1.715, 2.18, 13.422], [-1.598, 6.212, 13.279], [1.536, 6.383, 13.558], [-2.562, 10.355, 13.545], [-6.222, 14.307, 13.705], [-8.801, 12.911, 15.007], [-3.964, 6.371, 14.953], [-0.378, 2.889, 15.304], [-0.178, 5.625, 15.456], [-6.822, 9.6, 15.488], [-9.353, 10.446, 16.118], [-6.27, 6.813, 16.222], [-4.055, 8.834, 16.227], [2.403, 2.434, 16.212], [-3.123, 3.997, 15.971], [-6.782, 12.18, 16.577], [-7.583, 14.662, 17.418], [-1.459, 8.201, 17.155], [1.66, 4.843, 17.308], [-4.478, 11.251, 17.502], [1.21, 1.452, 18.587], [-2.096, 4.436, 18.424], [-4.922, 7.732, 18.586], [-8.346, 10.826, 18.699], [-1.506, 1.871, 19.554], [-4.569, 5.003, 19.552], [-7.625, 8.34, 19.757], [-10.834, 11.442, 19.845], [0.572, 3.917, 19.604], [-2.383, 6.984, 19.397], [-5.379, 10.181, 19.741], [-8.697, 13.448, 19.69], [3.231, 3.572, 20.876], [0.056, 6.469, 20.666], [-2.768, 9.959, 20.801], [-6.098, 12.907, 20.804], [-0.543, 2.929, 21.899], [-3.37, 6.17, 21.836], [-6.447, 9.38, 22.07], [-9.69, 12.49, 22.096], [-3.047, 3.598, 22.855], [-5.858, 6.848, 23.149], [-9.134, 9.856, 23.067], [0.087, 0.461, 23.166], [-0.882, 5.63, 23.13], [-3.831, 8.908, 23.158], [-7.048, 11.889, 23.199], [2.26, 2.464, 23.356]]}}], "notes_on_the_results": {"notes": ["at electron barriers under 0.17 eV the Fermi level is inside r²SCAN's own conduction band, whose electrons may hold the barrier up", "in 1 of its 3 cells the two crystals have mixed, so the interface isn't abrupt: the barrier there is that of the mixed layer found, and not of the contact's own crystal and face, and the interface energy includes the heat of that reaction, as far as this thin cell and short search let it go", "the search could add or remove atoms at the chemical potentials given, as if from a reservoir, and the interface energy includes what that gained; had the two crystals been their only source, with pure elements left over or the alloy's proportions shifted, the same cells would give 0.83 J/m², or less if those elements reacted in turn", "along (001) this ordered alloy is a stack of pure planes, and the search tried only three of each face's four endings, so which parent compound's layer meets the contact, and a surplus of up to a plane, may come from that limit or from only a slight preference", "the calculated gap is 0.2 to 0.4 eV narrower than the measured one"]}, "run_times": ["structure search with the learned potential PET-MAD, 3 runs (110 to 161 atoms): 553 to 909 s each on 16 vCPUs (AMD EPYC).", "r²SCAN relaxation in our DFT code, 2 runs (110 to 161 atoms): 124 to 330 s each on 16 vCPUs (AMD EPYC).", "r²SCAN single point in our DFT code (110 atoms): 611 s on 16 vCPUs (Intel Xeon).", "r²SCAN single point in our DFT code (161 atoms): 187 s on 60 vCPUs (AMD EPYC).", "structure search with the learned potential PET-MAD (139 atoms): 656 s on 16 vCPUs (Intel Xeon).", "r²SCAN relaxation of a contact's cell in our DFT code (139 atoms): 110 s on 32 vCPUs (AMD EPYC).", "r²SCAN single point of a contact's cell in our DFT code (139 atoms): 192 s on 32 vCPUs (AMD EPYC).", "r²SCAN single point of the bulk semiconductor in our DFT code (4 atoms): 7 s on 16 vCPUs (Intel Xeon).", "r²SCAN single points of the bulk references in our DFT code, 6 runs (1 to 4 atoms): 3 to 9 s each on 8 vCPUs (AMD EPYC, Intel Xeon).", "r²SCAN single points of the bulk references in our DFT code (3 atoms): 6 s on 16 vCPUs (AMD EPYC)."]}